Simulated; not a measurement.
{"series": "CH3C(C)NC* → CH3CC* + CN*, on the clean faces of conductors", "what_changes": "the face", "about": "These values are gathered from the members' own records, and the series may have further members that aren't given here. A pair of members is compared in the methods that have both. The methods disagree on it if two put it in opposite orders, each by more than any stated margin, and it's otherwise too close to tell if one is within that margin. Signs are counted likewise. A percentage is null where the mean size is within the margin. Agreement between methods doesn't show that they're right.", "quantities": [{"quantity": "the reaction's energy, in eV", "methods_and_checks": ["Plane-wave PAW DFT. rev-vdW-DF2 made the structures and vibrations, from starts that learned potentials proposed, and r²SCAN+rVV10, optB88-vdW and RPBE are single points on those structures. optB88-vdW is close kin to rev-vdW-DF2, so their agreement shows little, and RPBE has no dispersion, so it binds large fragments too weakly. A star marks what is adsorbed. Each fragment is alone in its cell on a clean face, where a film that grows is crowded and rough. Energies are electronic, with no zero-point energy unless they say so. Against 9 binding energies of H, O and small molecules on Ru, Rh and Ir, derived from measurements, the mean absolute error was 0.33 eV (29% of the mean size) in rev-vdW-DF2, 0.49 (43%) in r²SCAN+rVV10, 0.33 (29%) in optB88-vdW and 0.29 (25%) in RPBE. In rev-vdW-DF2, all of them were too strong. RPBE's error is mostly that of NH₃ and two alkanes, which it binds too weakly or not at all. In rev-vdW-DF2, 7 differences between them of over 0.2 eV (0.61 on average) were 25% off, and 100% had the right sign. So rev-vdW-DF2 missed our pass mark (0.2 eV and 25%, with differences under 50% off and 85% right in sign). Trends between faces are barely tested. No measured case had a halogen, a precursor or a large ligand, or was on Mo or a compound."], "members": [{"member": "CoAl(110)", "note": "CH3C(C)NC* has a moment, but r²SCAN+rVV10 would make the whole slab a magnet. So that method ran without spin, and its energy includes rev-vdW-DF2's change with spin, of -0.01 eV. CH3C(C)NC* had the program's warning on its electronic state: unconfirmed state.", "rev-vdW-DF2": -0.17, "r²SCAN+rVV10": -0.48, "optB88-vdW": -0.21, "RPBE": -0.03}, {"member": "Ni(111)", "rev-vdW-DF2": 0.08, "r²SCAN+rVV10": -0.3, "optB88-vdW": 0.11, "RPBE": 0.34}], "agreement": {"margin": 0.05, "all methods but RPBE": {"on_each_member's_sign": {"agree": 1, "disagree": 1}, "on_each_pair's_order": {"agree": 1, "disagree": 0}}, "all methods": {"on_each_member's_sign": {"agree": 0, "disagree": 1, "too_close_to_tell": 1}, "on_each_pair's_order": {"agree": 1, "disagree": 0}}, "r²SCAN+rVV10 against rev-vdW-DF2": {"on_each_member's_sign": {"agree": 1, "disagree": 1}, "on_each_pair's_order": {"agree": 1, "disagree": 0}, "mean_difference": -0.345, "mean_absolute_difference_as_percent_of_the_mean_size": 276.0, "mean_absolute_difference_in_changes_between_members_as_percent_of_their_mean_size": 28.0}, "optB88-vdW against rev-vdW-DF2": {"on_each_member's_sign": {"agree": 2, "disagree": 0}, "on_each_pair's_order": {"agree": 1, "disagree": 0}, "mean_difference": -0.005, "mean_absolute_difference_as_percent_of_the_mean_size": 28.0, "mean_absolute_difference_in_changes_between_members_as_percent_of_their_mean_size": 28.0}, "RPBE against rev-vdW-DF2": {"on_each_member's_sign": {"agree": 1, "disagree": 0, "too_close_to_tell": 1}, "on_each_pair's_order": {"agree": 1, "disagree": 0}, "mean_difference": 0.2, "mean_absolute_difference_as_percent_of_the_mean_size": 160.0, "mean_absolute_difference_in_changes_between_members_as_percent_of_their_mean_size": 48.0}}}, {"quantity": "the barrier, as the rise from the reactants to the highest of them, the top and the products, in eV", "methods_and_checks": ["Plane-wave PAW DFT. rev-vdW-DF2 made the structures and vibrations, from starts that learned potentials proposed, and r²SCAN+rVV10, optB88-vdW and RPBE are single points on those structures. optB88-vdW is close kin to rev-vdW-DF2, so their agreement shows little, and RPBE has no dispersion, so it binds large fragments too weakly. A star marks what is adsorbed. Each fragment is alone in its cell on a clean face, where a film that grows is crowded and rough. Energies are electronic, with no zero-point energy unless they say so. Against 15 barriers of small molecules on Ru, Rh, Ir and NiAl, derived from measurements (three are those of functionals that match molecular beams, one of them RPBE), the mean absolute error was 0.41 eV (46% of the mean size) in rev-vdW-DF2, 0.50 (55%) in r²SCAN+rVV10, 0.35 (39%) in optB88-vdW and 0.16 (18%) in RPBE. On average rev-vdW-DF2 put the 7 from the gas 0.56 eV (77%) too low, the 5 splittings on the surface 0.29 eV (31%) too low and the 3 recombinations 0.28 eV (22%) too high. In rev-vdW-DF2, 29 differences between them of over 0.2 eV (0.87 on average) were 58% off, and 86% had the right sign. So rev-vdW-DF2 missed our pass mark (0.2 eV and 25%, with differences under 50% off and 85% right in sign). RPBE met it. Trends between faces are barely tested. No measured case had a halogen, a precursor or a large ligand, or was on Mo or a silicide."], "members": [{"member": "CoAl(110)", "note": "CH3C(C)NC* has a moment, but r²SCAN+rVV10 would make the whole slab a magnet. So that method ran without spin, and its energy includes rev-vdW-DF2's change with spin, of -0.01 eV. CH3C(C)NC* had the program's warning on its electronic state: unconfirmed state.", "rev-vdW-DF2": 0.79, "r²SCAN+rVV10": 0.59, "optB88-vdW": 0.75, "RPBE": 0.92}, {"member": "Ni(111)", "rev-vdW-DF2": 1.08, "r²SCAN+rVV10": 0.89, "optB88-vdW": 1.04, "RPBE": 1.26}], "agreement": {"margin": 0.05, "all methods but RPBE": {"on_each_member's_sign": {"agree": 2, "disagree": 0}, "on_each_pair's_order": {"agree": 1, "disagree": 0}}, "all methods": {"on_each_member's_sign": {"agree": 2, "disagree": 0}, "on_each_pair's_order": {"agree": 1, "disagree": 0}}, "r²SCAN+rVV10 against rev-vdW-DF2": {"on_each_member's_sign": {"agree": 2, "disagree": 0}, "on_each_pair's_order": {"agree": 1, "disagree": 0}, "mean_difference": -0.195, "mean_absolute_difference_as_percent_of_the_mean_size": 20.9, "mean_absolute_difference_in_changes_between_members_as_percent_of_their_mean_size": 3.4}, "optB88-vdW against rev-vdW-DF2": {"on_each_member's_sign": {"agree": 2, "disagree": 0}, "on_each_pair's_order": {"agree": 1, "disagree": 0}, "mean_difference": -0.04, "mean_absolute_difference_as_percent_of_the_mean_size": 4.3, "mean_absolute_difference_in_changes_between_members_as_percent_of_their_mean_size": 0.0}, "RPBE against rev-vdW-DF2": {"on_each_member's_sign": {"agree": 2, "disagree": 0}, "on_each_pair's_order": {"agree": 1, "disagree": 0}, "mean_difference": 0.155, "mean_absolute_difference_as_percent_of_the_mean_size": 16.6, "mean_absolute_difference_in_changes_between_members_as_percent_of_their_mean_size": 17.2}}}]}